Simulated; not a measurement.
{"formula": "C7H5NO5Pb", "space_group": "P2_1/c", "property": "electric field gradients and quadrupole couplings", "method": {"name": "r²SCAN+rVV10", "program": "dft", "known_error": "In our tests on 74 crystals, 83 quadrupole couplings of various elements lay typically 10% from the measured ones, and within 25% four times in five, though small ones can be far off."}, "notes": ["The gradients are for atoms at rest. Vzz is the tensor's principal value of largest size. A coupling is the size of eQVzz/h, for the isotope's tabulated quadrupole moment Q (Stone, IAEA, INDC(NDS)-0833, 2021). A site's number counts its element's sites in the structure's order.", "Spin–orbit coupling is left out, which can move the gradients at and beside Pb. In our tests it moved some heavy elements' by next to nothing, and Bi's in Bi₂Se₃ by over half.", "We haven't compared a gradient at Pb with measurement, so the known error doesn't cover it.", "Our tests had no ²H, and no ¹⁴N in a molecule. Where water or a CH₃, NH₃ or NH₄ group turns, a measured coupling is an average, and can be far smaller.", "The remaining notes are on the crystal's structure and ground state.", "The gap in r²SCAN+rVV10 is typically 20 to 30% too narrow, by our tests."], "caution": "Some of these results are doubtful; see the notes after them.", "structure": {"cell": {"a": 10.827, "b": 11.081, "c": 6.474, "beta": 90.03}, "sites": [["N", "4e", 0.2293, 0.0717, 0.154], ["H", "4e", 0.0466, 0.0194, 0.1577], ["H", "4e", 0.1154, 0.1001, 0.6074], ["H", "4e", 0.2473, 0.5948, 0.1741], ["H", "4e", 0.3419, 0.1477, 0.6082], ["H", "4e", 0.3873, 0.5529, 0.1555], ["Pb", "4e", 0.3135, 0.636, 0.7186], ["C", "4e", 0.0638, 0.2129, 0.1291], ["C", "4e", 0.0724, 0.738, 0.3687], ["C", "4e", 0.1086, 0.0957, 0.1452], ["C", "4e", 0.1482, 0.1923, 0.6179], ["C", "4e", 0.2732, 0.2181, 0.6196], ["C", "4e", 0.3102, 0.1624, 0.1401], ["C", "4e", 0.4454, 0.1316, 0.1548], ["O", "4e", 0.1025, 0.6522, 0.8592], ["O", "4e", 0.1473, 0.6507, 0.3747], ["O", "4e", 0.3101, 0.566, 0.0773], ["O", "4e", 0.4734, 0.029, 0.2288], ["O", "4e", 0.4789, 0.7092, 0.4053]], "relaxed_in": "r²SCAN+rVV10", "starting_structure": "a measured one from the Crystallography Open Database"}, "values": {"sites": {"N": {"Vzz_1e21_V_per_m2": -7.37, "asymmetry": 0.2, "Vzz_axis": "at 59° to its shortest bond (to C)", "isotope": "14N", "quadrupole_coupling_size_MHz": 3.64, "highest_NQR_line_MHz": 2.92}, "H1": {"Vzz_1e21_V_per_m2": 2.78, "asymmetry": 0.05, "isotope": "2H", "quadrupole_coupling_size_MHz": 0.192, "highest_NQR_line_MHz": 0.146}, "H2": {"Vzz_1e21_V_per_m2": 2.8, "asymmetry": 0.01, "isotope": "2H", "quadrupole_coupling_size_MHz": 0.194, "highest_NQR_line_MHz": 0.146}, "H3": {"Vzz_1e21_V_per_m2": 3.51, "asymmetry": 0.11, "isotope": "2H", "quadrupole_coupling_size_MHz": 0.243, "highest_NQR_line_MHz": 0.189}, "H4": {"Vzz_1e21_V_per_m2": 2.86, "asymmetry": 0.02, "isotope": "2H", "quadrupole_coupling_size_MHz": 0.197, "highest_NQR_line_MHz": 0.149}, "H5": {"Vzz_1e21_V_per_m2": 3.13, "asymmetry": 0.12, "isotope": "2H", "quadrupole_coupling_size_MHz": 0.216, "highest_NQR_line_MHz": 0.169}, "Pb": {"Vzz_1e21_V_per_m2": 17.4, "asymmetry": 0.87}, "C1": {"Vzz_1e21_V_per_m2": 2.71, "asymmetry": 0.31}, "C2": {"Vzz_1e21_V_per_m2": 3.64, "asymmetry": 0.22}, "C3": {"Vzz_1e21_V_per_m2": 3.49, "asymmetry": 0.78}, "C4": {"Vzz_1e21_V_per_m2": 4.21, "asymmetry": 0.08}, "C5": {"Vzz_1e21_V_per_m2": 3.45, "asymmetry": 0.16}, "C6": {"Vzz_1e21_V_per_m2": 2.76, "asymmetry": 0.7}, "C7": {"Vzz_1e21_V_per_m2": 3.55, "asymmetry": 0.28}, "O1": {"Vzz_1e21_V_per_m2": -12.0, "asymmetry": 0.51, "isotope": "17O", "quadrupole_coupling_size_MHz": 7.44, "highest_NQR_line_MHz": 2.13}, "O2": {"Vzz_1e21_V_per_m2": -13.2, "asymmetry": 0.52, "isotope": "17O", "quadrupole_coupling_size_MHz": 8.18, "highest_NQR_line_MHz": 2.34}, "O3": {"Vzz_1e21_V_per_m2": -13.2, "asymmetry": 0.73, "isotope": "17O", "quadrupole_coupling_size_MHz": 8.15, "highest_NQR_line_MHz": 2.25}, "O4": {"Vzz_1e21_V_per_m2": -10.9, "asymmetry": 0.78, "isotope": "17O", "quadrupole_coupling_size_MHz": 6.76, "highest_NQR_line_MHz": 1.86}, "O5": {"Vzz_1e21_V_per_m2": -13.8, "asymmetry": 0.36, "isotope": "17O", "quadrupole_coupling_size_MHz": 8.54, "highest_NQR_line_MHz": 2.5}}}, "ground_state": {"method": "r²SCAN+rVV10", "program": "dft", "energy_above_hull_meV_per_atom": 155, "magnetic_order": "none"}, "notes_on_the_results": {"notes": ["By Löwdin's projections, N's p orbital along the axis of Vzz holds 1.52 electrons, and the two across it 1.18 each on average. These counts move charge from anions to cations, so they compare only between sites with like neighbours, and to about 0.03 electron. In our tests such counts followed large changes of a gradient, but not always those of about 10%.", "Where the asymmetry is near 1, Vzz's sign and axis say little."]}, "run_times": {"this_property": ["r²SCAN+rVV10 single point with electric field gradients (76 atoms, 54 k-points): 30 s on 16 vCPUs (AMD EPYC).", "r²SCAN+rVV10 single point (76 atoms, 54 k-points): 62 s on 16 vCPUs (AMD EPYC).", "Together these used 25 vCPU-minutes."]}}